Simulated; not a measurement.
{"formula": "CsAgCo2Cl8", "space_group": "P1", "property": "relaxed structure and formation energy", "method": {"name": "r²SCAN+U+rVV10 (U = 2.3 eV on Co)", "program": "dft", "known_error": "On oxides and halides with a U in our tests, it missed measured formation enthalpies by 0.03 eV per atom and volumes by 2% on average. Its competing phases and elements may have used any of our builds. Put on one zero, their energies agreed within 0.13 meV per atom in nine of ten, but about one magnetic run in fifty ended in another state."}, "notes": ["A learned potential took the relaxation's first steps, and DFT finished it. No distortion of lower symmetry was looked for, except any that an order of spins or orbitals brings, so the crystal may be unstable against one.", "The hull is built from a list of measured and predicted phases of these elements, in the same method. Most of those were relaxed by a learned potential and then loosely by DFT, which in a few left the potential's cell as it was.", "The energies of the metals with a U, and of O₂, F₂ and Cl₂, each have a shift that is fitted to measured formation enthalpies.", "A label such as Co1 counts that element's sites, in the structure's order.", "The formation energy is relative to bcc Cs, fcc Ag, Co's fitted energy and Cl₂'s fitted energy.", "Our list of phases has no other structure of this formula, so none was compared.", "Its gap is called direct or indirect in the zone of the magnetic cell, which is twice as large as the crystal's primitive cell and folds its bands.", "In our tests on five chlorides and bromides, the gap in r²SCAN with a U was up to 1.5 eV too narrow.", "r²SCAN+U+rVV10 can choose the wrong magnetic order, or give one to a crystal that really has none.", "With a U, an order of the d orbitals can distort a crystal far more than it really does."], "caution": "Some of these results are doubtful; see the notes after them.", "structure": {"cell": {"a": 6.291, "b": 6.339, "c": 9.688, "alpha": 90.51, "beta": 108.09, "gamma": 119.51}, "sites": [["Cs", "1a", 0, 0, 0], ["Ag", "1a", 0.9958, 0.5045, 0.5008], ["Co", "1a", 0.4894, 0.2489, 0.7423], ["Co", "1a", 0.5025, 0.7586, 0.2581], ["Cl", "1a", 0.1061, 0.2181, 0.67], ["Cl", "1a", 0.2122, 0.448, 0.3233], ["Cl", "1a", 0.3403, 0.6706, 0.0164], ["Cl", "1a", 0.4416, 0.8917, 0.6777], ["Cl", "1a", 0.543, 0.1085, 0.3335], ["Cl", "1a", 0.6573, 0.327, 0.9842], ["Cl", "1a", 0.7496, 0.5597, 0.6629], ["Cl", "1a", 0.8894, 0.8028, 0.3342]], "relaxed_in": "r²SCAN+U+rVV10 (U = 2.3 eV on Co)", "before_relaxation": {"source": "a calculated one from the Alexandria database", "space_group": "R-3", "cell": {"a": 6.516, "c": 28.807}, "sites": [["Cs", "3a", 0, 0, 0], ["Ag", "3b", 0, 0, 0.5], ["Co", "6c", 0, 0, 0.2453], ["Cl", "6c", 0, 0, 0.3211], ["Cl", "18f", 0.001, 0.3206, 0.2222]]}}, "values": {"formation_energy_eV_per_atom": -0.986, "energy_above_hull_meV_per_atom": 105, "band_gap_eV": 0.53, "gap_is_direct": false, "least_direct_gap_eV": 0.57, "density_g_per_cm3": 3.4, "volume_Å3_per_atom": 26.12, "magnetic_order": "antiferromagnetic", "kind_of_order_is_decided_in_this_method": true, "net_moment_μB_per_formula_unit": 0.0, "dimensions_of_bonding": 3, "is_polar": true, "nearest_neighbours_Å": {"Co–Cl": 2.18, "Ag–Cl": 2.62, "Cs–Cl": 3.62}, "neighbours": {"Cs": "12 Cl at 3.62 to 3.69 Å [CsCl₁₂ cuboctahedron]", "Ag": "6 Cl at 2.62 to 2.69 Å [AgCl₆ octahedron]", "Co1 and Co2": "4 Cl at 2.18 to 2.20 Å [CoCl₄ tetrahedron, angles 104 to 116°]", "Cl1, Cl2, Cl4, Cl5, Cl7 and Cl8": "1 Co at 2.18 to 2.20 Å, 1 Ag at 2.62 to 2.69 Å (Co–Cl–Ag 121 to 124°) and 1 Cs at 3.62 to 3.66 Å", "Cl3 and Cl6": "1 Co at 2.18 to 2.19 Å and 3 Cs at 3.63 to 3.69 Å"}, "lowest_mixture_of_other_formulas": [{"formula": "CoCl2", "space_group": "R-3m", "share_of_atoms": 0.5, "formation_energy_eV_per_atom": -1.06, "structure_is_from": "the Materials Project"}, {"formula": "CsAgCl3", "space_group": "I4/mmm", "share_of_atoms": 0.417, "formation_energy_eV_per_atom": -1.346, "structure_is_from": "the Materials Project"}, {"formula": "Cl2", "share_of_atoms": 0.083}], "energy_above_that_mixture_meV_per_atom": 105}, "notes_on_the_results": {"notes": ["The crystal's relaxation began in space group R-3 with 12 atoms in the primitive cell, and didn't keep that symmetry.", "Through its 6 Cl, Ag shares corners with 6 Co. Through its 4 Cl, each Co shares corners with 3 Ag. That count leaves out Cs.", "Occupations of the d shells' natural orbitals, out of 1 for each spin, with U = 2.3 eV on Co: Co1, majority 1.00 × 4, 0.99 and minority 0.99, 0.47, 0.27, 0.25, 0.18; Co2, majority 1.00 × 4, 0.99 and minority 0.99, 0.44, 0.29, 0.27, 0.18.", "The electrons with a U may settle in several states, and this is the lowest that a search found in this cell. The orbitals with a U have less symmetry than the starting structure, and the atoms were free to follow."]}, "run_times": {"relaxation_and_ground_state": ["The learned potential PET-OMat, first guess at the structure, which DFT may not use (12 atoms): 6 s on 4 vCPUs (AMD EPYC).", "r²SCAN+U+rVV10 single point (12 atoms, 32 k-points, spin-polarised): 3.2 min on 4 vCPUs (Intel Xeon).", "r²SCAN+U+rVV10 search for the lowest filling of the orbitals, 2 runs (12 atoms, spin-polarised, light settings): 19 min (16 k-points) and 26 min (12 k-points) on 4 vCPUs (Intel Xeon).", "r²SCAN+U+rVV10 search for the lowest filling of the orbitals (24 atoms, 8 k-points, spin-polarised, light settings): 39 s on 16 vCPUs (Intel Xeon).", "r²SCAN+U+rVV10 single point, 3 runs (12 atoms, 32 k-points, spin-polarised): 54 to 93 s each on 4 vCPUs (Intel Xeon), summing to 3.8 min.", "r²SCAN+U+rVV10 single point, 26 runs: from 10 s (12 atoms, 75 k-points, spin-polarised, light settings) to 71 s (12 atoms, 144 k-points, spin-polarised) on 16 vCPUs, summing to 16 min.", "r²SCAN+U+rVV10 relaxation, 7 runs (spin-polarised): from 26 s (12 atoms, 144 k-points, 2 steps) to 1.9 min (12 atoms, 75 k-points, 6 steps) on 16 vCPUs, summing to 9.4 min.", "r²SCAN+U+rVV10 single point with band energies, 3 runs (24 atoms, 72 k-points, spin-polarised): from 85 s (bands at 30 k-points) to 4.7 min (bands at 76 k-points) on 16 vCPUs (Intel Xeon), summing to 9.8 min.", "Together these used 13 vCPU-hours."]}}